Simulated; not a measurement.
{"formula": "VOF3", "space_group": "P2_1/c", "property": "electric field gradients and quadrupole couplings", "method": {"name": "r²SCAN+rVV10", "program": "dft", "known_error": "In our tests on 74 crystals, 83 quadrupole couplings of various elements lay typically 10% from the measured ones, and within 25% four times in five, though small ones can be far off."}, "notes": ["The gradients are for atoms at rest. Vzz is the tensor's principal value of largest size. A coupling is the size of eQVzz/h, for the isotope's tabulated quadrupole moment Q (Stone, IAEA, INDC(NDS)-0833, 2021). A site's number counts its element's sites in the structure's order.", "The remaining notes are on the crystal's structure and ground state.", "A crystal with this formula and space group has been made, but this one began from another, predicted structure, and needn't have the same arrangement of atoms.", "In our tests on thirteen oxides of pentavalent V, the gap in r²SCAN was from 13% narrower than the measured one to 30% wider, and more often wider."], "caution": "The crystal's structure or ground state is in some doubt; see the notes after the results.", "structure": {"cell": {"a": 4.445, "b": 4.615, "c": 12.295, "beta": 111.15}, "sites": [["V", "4e", 0.1979, 0.2038, 0.1772], ["O", "4e", 0.4583, 0.5513, 0.694], ["F", "4e", 0.067, 0.0791, 0.2975], ["F", "4e", 0.1521, 0.578, 0.4256], ["F", "4e", 0.2897, 0.0632, 0.584]], "relaxed_in": "r²SCAN+rVV10", "starting_structure": "a calculated one from the Materials Project"}, "values": {"sites": {"V": {"Vzz_1e21_V_per_m2": 5.8, "asymmetry": 0.5, "Vzz_axis": "at 69° to its shortest bond (to O)", "isotope": "51V", "quadrupole_coupling_size_MHz": 7.29, "highest_NQR_line_MHz": 1.52}, "O": {"Vzz_1e21_V_per_m2": -1.8, "asymmetry": 0.7, "isotope": "17O", "quadrupole_coupling_size_MHz": 1.11, "highest_NQR_line_MHz": 0.309}, "F1": {"Vzz_1e21_V_per_m2": 10.7, "asymmetry": 0.37}, "F2": {"Vzz_1e21_V_per_m2": 7.91, "asymmetry": 0.41}, "F3": {"Vzz_1e21_V_per_m2": 7.73, "asymmetry": 0.53}}}, "ground_state": {"method": "r²SCAN+rVV10", "program": "dft", "energy_above_hull_meV_per_atom": 33, "magnetic_order": "none"}, "notes_on_the_results": {"notes": ["By Löwdin's projections, V's d orbitals hold 3.04 electrons, and dxy + dx²−y² − (dxz + dyz)/2 − dz² is +0.13, with z along the axis of Vzz. These counts move charge from anions to cations, so they compare only between sites with like neighbours, and to about 0.03 electron. A positive imbalance makes Vzz more positive, but uneven p orbitals, which aren't counted, often outweigh it.", "The remaining notes are on the crystal's structure and ground state.", "The crystal lies 33 meV per atom above another structure of this formula, one from our own calculations in space group P2_1/c too but with its atoms arranged differently."]}, "run_times": {"this_property": ["r²SCAN+rVV10 single point with electric field gradients (20 atoms, 168 k-points): 12 s on 16 vCPUs (AMD EPYC).", "r²SCAN+rVV10 single point (20 atoms, 168 k-points): 15 s on 16 vCPUs (AMD EPYC).", "Together these used 7.2 vCPU-minutes."]}}